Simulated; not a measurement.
{"material": "ZrO2 with Zn on 3.12% of the cation sites and compensating vacancies on 1.56% of the O sites, as a (111) film at -2% biaxial strain", "series": ["ZrO2 with 1 X on cation sites and 1 anion vacancy, in a cell of 32 formula units, as a (111) film at -2% strain: the element X changes", "ZrO2 with 1 Zn on cation sites and 1 anion vacancy, in a cell of 32 formula units, as a (111) film: the strain changes"], "method": "Plane-wave PAW DFT in our DFT code, with static nuclei, in a neutral periodic cell of 32 formula units, Zr31ZnO63. Structures were searched with the learned potential PET-MAD, which also proposed the steps, and relaxed on r²SCAN+rVV10's forces at the k-point (¼, ¼, ¼). Values in r²SCAN, PBEsol and LDA are each relaxed again in that functional, on its own lattice, and HSE06's are single points on the r²SCAN+rVV10 structures. Energies, gaps and charges are taken on four k-points that include Γ, after a search for lower electronic states, which also tries spin in the main method, and in the others if the gap is narrow. A gap is between the last filled and the first empty level there, a defect's included. The smooth cutoff is centred at 570 eV, or 510 eV in HSE06. The film is a bulk cell with no surfaces, whose plane is held at this strain from the same composition's stress-free polar phase (positive is tensile). It can stretch and shear out of that plane. The polar phase's long axis is a, its polar and spacer layers alternate along b, and its polar axis is c. Space groups are those of the pure oxides. The starting state was tested for a plateau by relaxing its atoms further, towards 0.001 eV/Å, and then its cell if they moved, and any fall of over 0.5 meV per formula unit was kept. The reversed states and any minimum on a route weren't tested so. The cations are in one fixed quasi-random arrangement. Coordinations are Hoppe's effective ones, with their weighted bond lengths. The dopants' and vacancies' sites aren't searched again in the reversed state, so it can differ in energy. Uniform reversal is a climbing elastic band on which the rows of anions along c are held in step, as is the ions' net shift along a and b. The atoms are otherwise free. A barrier is its top over the starting state. That top wasn't tested for a second unstable direction, so a lower way may lie beside it. The polarisation is half the charge that a reversal moves along c, by Berry phases. Those phases, and the images' and the reversed state's energies, are at (¼, ¼, ¼). The steepest slope is the field along c at which the band's own path would run downhill throughout. Nothing is relaxed in a field, so it only estimates the intrinsic coercive field. Real films switch by nuclei and moving walls, at lower fields. The free path holds no atoms, and its barrier depends on the cell's size. It was searched with PET-MAD, on which its way between the saddles rests. The other methods have only the saddle that is highest in the main one.", "known_errors": ["The checks against measurements give mean differences, for r²SCAN+rVV10 unless another method is named. Our marks were set beforehand. A value's is in brackets, and changes between compositions or stresses have to be within 50% of their size, with 80% going the right way.", "The polarisation by the tetragonal route, against spontaneous ones inferred from Y-doped HfO2 films: 12% off on 3 values (mark 20%). This met our marks.", "That polarisation, against √3 times the remanent one of (111) HfO2 films with Ce, Y or Zr: 2.1 times as large on 5 values (mark 20%); the changes are 46% off; 2 of 2 go the right way. This missed our marks. A remanent value counts only the part of a film that is polar and switches.", "The steepest slope of a uniform reversal's energy against its polarisation, on the route where it's least, against the coercive fields along c of (111) HfO2 films with Ce, Y or Zr: 7.7 times as large on 5 values (mark 50%). This missed our marks. Films switch by nuclei and moving walls.", "Barriers have no measured values. Other dopants weren't checked, nor the effects of vacancies or strain.", "VASP's r²SCAN+rVV10 differs by 4% on 22 barriers (of 74 meV per formula unit on average).", "In undoped crystals, on 24 barriers (of 106 meV per formula unit on average), the differences from the RPA are 5% for r²SCAN+rVV10, 7% for r²SCAN, 5% for PBEsol, 9% for LDA and 12% for HSE06.", "The free path is searched twice, the second time harder, and the lower sound one is kept. ", "Our DFT code warns that the Berry phases' mesh is coarse, but 2×2×4 k-points changed 15 polarisations by 0.3% at most.", "Another quasi-random arrangement of the dopants changed 48 uniform barriers by 11% on average, and 37 meV per formula unit at most."], "starting_state": {"r²SCAN+rVV10": {"a_b_c_A": [5.222, 5.028, 5.061], "angles_deg": [88.4, 88.5, 88.5], "volume_per_cation_site_A3": 33.19, "by_element": {"Zn": {"coordination": 4.9, "bond_A": 2.066, "bader_charge_e": 1.37}, "Zr": {"coordination": 6.7, "bond_A": 2.13, "bader_charge_e": 2.68}, "O": {"coordination": 3.4, "bond_A": 2.128, "bader_charge_e": -1.34}}, "mean_anion_shifts_from_fluorite_A": {"tetragonal_along_a": 0.343, "polar_along_c": 0.287, "antipolar_along_c": 0.286}, "mean_stress_in_the_plane_GPa": -7.4}, "gap_eV": {"r²SCAN+rVV10": 3.87, "HSE06": 5.07}}, "uniform_reversal": {"by the tetragonal structure": {"motion": "The threefold oxygens go back through their fluorite sites, and the same layers end polar.", "barrier_meV_per_formula_unit": {"r²SCAN+rVV10": 26.9, "r²SCAN": 24.5, "PBEsol": 25.6, "HSE06": 22.7}, "polarisation_uC_per_cm2": {"r²SCAN+rVV10": 52.2, "r²SCAN": 50.1, "PBEsol": 52.7, "LDA": 54.2}, "steepest_slope_as_a_field_there_and_back_MV_per_cm": {"r²SCAN+rVV10": [7.6, 5.5], "r²SCAN": [6.7, 4.7], "PBEsol": [7.3, 5.4], "LDA": [8.3, 8.3]}, "reversed_state's_energy_meV_per_formula_unit": {"r²SCAN+rVV10": 9.6, "r²SCAN": 9.4, "PBEsol": 8.9, "LDA": 8.8}, "r²SCAN+rVV10": {"band": "It began as a straight one by the undistorted tetragonal structure, since a band by way of the relaxed tetragonal minimum was higher.", "polarisation_normal_to_the_film_uC_per_cm2": 31.2, "anions'_mean_travel_against_the_cations_A": 0.556, "effective_charge_of_an_anion_over_that_travel_e": -1.98, "images": {"charge_switched_uC_per_cm2": [0.0, 7.0, 14.2, 21.0, 26.3, 38.3, 52.1, 63.4, 72.7, 81.5, 89.9, 97.5, 104.4], "energy_meV_per_formula_unit": [0.0, 5.4, 16.4, 24.8, 26.9, 18.4, 5.6, 10.3, 21.7, 26.2, 22.3, 14.0, 9.6], "largest_force_left_eV_per_A": 0.03}}, "top": {"r²SCAN+rVV10": {"a_b_c_A": [5.228, 5.057, 5.077], "angles_deg": [87.9, 88.3, 88.1], "volume_per_cation_site_A3": 33.5, "by_element": {"Zn": {"coordination": 4.9, "bond_A": 2.058, "bader_charge_e": 1.38}, "Zr": {"coordination": 6.4, "bond_A": 2.126, "bader_charge_e": 2.69}, "O": {"coordination": 3.2, "bond_A": 2.125, "bader_charge_e": -1.34}}, "mean_anion_shifts_from_fluorite_A": {"tetragonal_along_a": 0.302, "polar_along_c": 0.14, "antipolar_along_c": 0.119}, "mean_stress_in_the_plane_GPa": -5.8}, "gap_eV": {"r²SCAN+rVV10": 3.93, "HSE06": 5.15}}}, "with the layers changing roles": {"motion": "The spacer layers turn polar as the polar ones turn into spacers. Halfway is the Pbcn structure, or the tetragonal one where the antipolar shift vanishes.", "barrier_meV_per_formula_unit": {"r²SCAN+rVV10": 39.0, "r²SCAN": 33.2, "PBEsol": 36.0, "HSE06": 32.5}, "polarisation_uC_per_cm2": {"r²SCAN+rVV10": 54.1, "r²SCAN": 50.2, "PBEsol": 53.1, "LDA": 55.1}, "steepest_slope_as_a_field_there_and_back_MV_per_cm": {"r²SCAN+rVV10": [7.8, 5.0], "r²SCAN": [6.8, 3.9], "PBEsol": [7.3, 4.7], "LDA": [10.0, 7.7]}, "reversed_state's_energy_meV_per_formula_unit": {"r²SCAN+rVV10": 26.9, "r²SCAN": 26.3, "PBEsol": 27.3, "LDA": 29.3}, "antipolar_shift_near_halfway_A": {"r²SCAN+rVV10": 0.01, "r²SCAN": 0.01, "PBEsol": 0.01, "LDA": 0.0}, "r²SCAN+rVV10": {"polarisation_normal_to_the_film_uC_per_cm2": 32.3, "anions'_mean_travel_against_the_cations_A": 0.577, "effective_charge_of_an_anion_over_that_travel_e": -1.97, "images": {"charge_switched_uC_per_cm2": [0.0, 10.6, 22.1, 33.5, 43.6, 50.9, 56.2, 59.9, 66.9, 76.3, 86.6, 96.7, 108.3], "energy_meV_per_formula_unit": [0.0, 10.5, 25.1, 23.6, 13.7, 8.2, 7.0, 8.1, 16.1, 30.9, 39.1, 33.8, 26.9], "largest_force_left_eV_per_A": 0.04}}, "top": {"r²SCAN+rVV10": {"a_b_c_A": [5.237, 5.048, 5.084], "angles_deg": [88.0, 88.1, 88.1], "volume_per_cation_site_A3": 33.55, "by_element": {"Zn": {"coordination": 4.7, "bond_A": 2.051, "bader_charge_e": 1.38}, "Zr": {"coordination": 6.3, "bond_A": 2.122, "bader_charge_e": 2.69}, "O": {"coordination": 3.3, "bond_A": 2.122, "bader_charge_e": -1.34}}, "mean_anion_shifts_from_fluorite_A": {"tetragonal_along_a": 0.319, "polar_along_c": -0.171, "antipolar_along_c": 0.157}, "mean_stress_in_the_plane_GPa": -6.5}, "gap_eV": {"r²SCAN+rVV10": 4.05, "HSE06": 5.21}}}, "across the cation planes": {"motion": "The threefold oxygens go on through a plane of cations, by the Pbcm structure. That moves charge the opposite way to the other two routes.", "barrier_meV_per_formula_unit": {"r²SCAN+rVV10": 108.7, "r²SCAN": 120.5, "PBEsol": 114.0, "LDA": 110.7, "HSE06": 139.9}, "polarisation_uC_per_cm2": {"r²SCAN+rVV10": 63.8, "r²SCAN": 65.3, "PBEsol": 63.9, "LDA": 64.0}, "steepest_slope_as_a_field_there_and_back_MV_per_cm": {"r²SCAN+rVV10": [12.6, 12.9], "r²SCAN": [13.5, 13.9], "PBEsol": [13.4, 13.8], "LDA": [13.5, 13.7]}, "reversed_state's_energy_meV_per_formula_unit": {"r²SCAN+rVV10": -0.2, "r²SCAN": 0.3, "PBEsol": 0.0, "LDA": -0.4}, "r²SCAN+rVV10": {"polarisation_normal_to_the_film_uC_per_cm2": 38.1, "anions'_mean_travel_against_the_cations_A": 0.673, "effective_charge_of_an_anion_over_that_travel_e": -1.99, "images": {"charge_switched_uC_per_cm2": [0.0, 8.1, 18.3, 31.7, 47.4, 64.5, 81.3, 96.5, 109.4, 119.4, 127.6], "energy_meV_per_formula_unit": [0.0, 5.5, 23.3, 56.2, 92.8, 108.8, 93.2, 57.6, 24.4, 5.6, -0.2], "largest_force_left_eV_per_A": 0.04}}, "top": {"r²SCAN+rVV10": {"a_b_c_A": [5.241, 4.994, 4.993], "angles_deg": [89.6, 89.1, 88.7], "volume_per_cation_site_A3": 32.65, "by_element": {"Zn": {"coordination": 4.8, "bond_A": 2.021, "bader_charge_e": 1.36}, "Zr": {"coordination": 6.1, "bond_A": 2.116, "bader_charge_e": 2.67}, "O": {"coordination": 3.1, "bond_A": 2.102, "bader_charge_e": -1.34}}, "mean_anion_shifts_from_fluorite_A": {"tetragonal_along_a": 0.359, "polar_along_c": 0.617, "antipolar_along_c": 0.617}, "mean_stress_in_the_plane_GPa": -5.1}, "gap_eV": {"r²SCAN+rVV10": 3.67, "HSE06": 4.85}}}}, "easiest_uniform_route": {"r²SCAN+rVV10": "by the tetragonal structure", "r²SCAN": "by the tetragonal structure", "PBEsol": "by the tetragonal structure", "HSE06": "by the tetragonal structure"}, "lowest_free_path_found": {"search": "PET-MAD relaxed 14 paths, towards 3 reversed states. The one that was kept, by its r²SCAN+rVV10 top, began as the route by the tetragonal structure, taken as a moving front. It has 2 high summits in PET-MAD, of which r²SCAN+rVV10 refined 1.", "barrier_meV_per_formula_unit": {"r²SCAN+rVV10": 19.9, "r²SCAN": 18.6, "PBEsol": 18.3, "LDA": 15.1, "HSE06": 17.0}, "r²SCAN+rVV10": {"barrier_eV_per_cell": 0.64, "barrier_over_the_lowest_uniform_one": 0.74, "rows_of_oxygen_at_the_top": {"under a fifth of the way": 1, "on their way": 7, "over four fifths of the way": 0}}, "top": {"r²SCAN+rVV10": {"a_b_c_A": [5.202, 5.069, 5.091], "angles_deg": [87.7, 88.4, 88.3], "volume_per_cation_site_A3": 33.5, "by_element": {"Zn": {"coordination": 4.8, "bond_A": 2.046, "bader_charge_e": 1.38}, "Zr": {"coordination": 6.4, "bond_A": 2.129, "bader_charge_e": 2.69}, "O": {"coordination": 3.3, "bond_A": 2.128, "bader_charge_e": -1.34}}, "mean_anion_shifts_from_fluorite_A": {"tetragonal_along_a": 0.302, "polar_along_c": 0.157, "antipolar_along_c": 0.12}, "mean_stress_in_the_plane_GPa": -5.3}, "gap_eV": {"r²SCAN+rVV10": 3.92, "HSE06": 5.15}}}, "changes": {"from": "ZrO2 with Zn on 3.12% of the cation sites and compensating vacancies on 1.56% of the O sites, as a (111) film at 0% biaxial strain", "the barrier to uniform reversal by the tetragonal structure, in meV per formula unit": {"r²SCAN+rVV10": -2.6, "r²SCAN": -4.7, "PBEsol": -3.4, "HSE06": -6.2, "methods_agree_on_the_sign": "too close to tell"}, "the barrier to uniform reversal with the layers changing roles, in meV per formula unit": {"r²SCAN+rVV10": -1.3, "r²SCAN": -4.3, "PBEsol": -2.8, "LDA": -0.3, "HSE06": -5.5, "methods_agree_on_the_sign": "too close to tell"}, "the barrier to uniform reversal across the cation planes, in meV per formula unit": {"r²SCAN+rVV10": -17.0, "r²SCAN": -16.3, "PBEsol": -15.5, "LDA": -17.4, "HSE06": -16.1, "methods_agree_on_the_sign": "yes"}, "the barrier on the lowest free path found, in meV per formula unit": {"r²SCAN+rVV10": -5.1, "r²SCAN": -6.4, "PBEsol": -5.9, "LDA": -4.5, "HSE06": -7.8, "methods_agree_on_the_sign": "yes"}, "the polarisation that reverses by the tetragonal structure, in μC/cm²": {"r²SCAN+rVV10": 3.4, "r²SCAN": 3.3, "PBEsol": 3.2, "LDA": 2.9, "methods_agree_on_the_sign": "yes"}, "the polarisation that reverses across the cation planes, in μC/cm²": {"r²SCAN+rVV10": -2.2, "r²SCAN": -2.2, "PBEsol": -2.0, "LDA": -1.9, "methods_agree_on_the_sign": "yes"}}, "r²SCAN+rVV10_structure_at_the_top_by_the_tetragonal_structure": {"cell_A": [[10.452, 0.198, 0.165], [0.135, 10.113, 0.165], [0.135, 0.198, 10.15]], "fractional_positions": {"Zn": "0.0318 0.0239 0.0268", "Zr": "0.0100 0.0053 0.5069; 0.9901 0.2449 0.2523; 0.9895 0.2419 0.7591; 0.0041 0.5062 0.0082; 0.0089 0.5007 0.5034; 0.9893 0.7505 0.2526; 0.9972 0.7364 0.7457; 0.2426 0.0079 0.2598; 0.2369 0.0054 0.7654; 0.2610 0.2470 0.0065; 0.2565 0.2471 0.5114; 0.2387 0.5102 0.2550; 0.2442 0.5049 0.7630; 0.2563 0.7542 0.0091; 0.2610 0.7485 0.5117; 0.5101 0.0009 0.0080; 0.5072 0.0031 0.5058; 0.4890 0.2425 0.2574; 0.4873 0.2432 0.7524; 0.5033 0.4967 0.0105; 0.5061 0.4997 0.5081; 0.4861 0.7391 0.2576; 0.4891 0.7429 0.7549; 0.7514 0.0073 0.2590; 0.7405 0.0151 0.7571; 0.7593 0.2442 0.0120; 0.7605 0.2498 0.5118; 0.7473 0.5032 0.2664; 0.7456 0.5082 0.7658; 0.7407 0.7437 0.0277; 0.7590 0.7513 0.5160", "O": "0.1497 0.1497 0.1451; 0.1052 0.1417 0.3897; 0.1399 0.1315 0.6373; 0.1124 0.1460 0.8887; 0.0823 0.4027 0.1639; 0.1669 0.3952 0.4081; 0.0869 0.3886 0.6572; 0.1643 0.3974 0.9143; 0.1373 0.6430 0.1328; 0.1050 0.6404 0.3854; 0.1426 0.6328 0.6351; 0.1034 0.6355 0.8842; 0.0889 0.9018 0.1745; 0.1713 0.8997 0.4187; 0.0859 0.8913 0.6612; 0.1445 0.8889 0.9101; 0.3971 0.1142 0.1368; 0.3550 0.1146 0.3883; 0.3908 0.1134 0.6372; 0.3568 0.1125 0.8871; 0.3366 0.3625 0.1572; 0.4177 0.3539 0.4139; 0.3342 0.3582 0.6596; 0.4141 0.3597 0.9056; 0.3887 0.6159 0.1371; 0.3535 0.6134 0.3875; 0.3942 0.6143 0.6378; 0.3513 0.6184 0.8874; 0.3372 0.8611 0.1578; 0.4197 0.8555 0.4116; 0.3329 0.8566 0.6639; 0.4161 0.8604 0.9091; 0.6445 0.1246 0.1343; 0.6076 0.1345 0.3847; 0.6375 0.1383 0.6328; 0.6038 0.1379 0.8862; 0.5887 0.3806 0.1565; 0.6622 0.3906 0.4101; 0.5864 0.3940 0.6635; 0.6653 0.3951 0.9124; 0.6343 0.6203 0.1401; 0.6051 0.6352 0.3882; 0.6447 0.6355 0.6389; 0.6012 0.6368 0.8909; 0.5918 0.8746 0.1517; 0.6685 0.8936 0.4091; 0.5878 0.8919 0.6600; 0.6813 0.8973 0.9123; 0.8966 0.1174 0.1342; 0.8569 0.1189 0.3853; 0.8915 0.1168 0.6345; 0.8527 0.1201 0.8804; 0.8359 0.3591 0.1576; 0.9124 0.3639 0.4058; 0.8336 0.3605 0.6594; 0.9114 0.3726 0.9032; 0.8868 0.6166 0.1369; 0.8531 0.6201 0.3875; 0.8964 0.6134 0.6351; 0.8547 0.6468 0.8849; 0.8381 0.8587 0.1525; 0.9177 0.8610 0.4132; 0.8383 0.8573 0.6749"}}, "run_times": ["tighter r²SCAN+rVV10 relaxations of the phases in our DFT code, 5 runs (95 atoms): 47 to 73 s each on 8 vCPUs (AMD EPYC, AMD EPYC 9755).", "one route's r²SCAN+rVV10 relaxations and elastic bands in our DFT code, with starts and steps from PET-MAD, 4 runs (95 atoms): 700 to 1,241 s each on 8 vCPUs (AMD EPYC 9755).", "a search for paths with PET-MAD, and its r²SCAN+rVV10 saddles in our DFT code, 2 runs (95 atoms): 1,325 to 1,952 s each on 16 vCPUs (AMD EPYC 9755).", "r²SCAN+rVV10 single points in our DFT code, with a search for lower electronic states and Bader charges (95 atoms): 1,604 s on 8 vCPUs (AMD EPYC 9755).", "the phases, bands and saddle relaxed again in r²SCAN, in our DFT code, with steps from PET-MAD (95 atoms): 1,568 s on 8 vCPUs (AMD EPYC 9755).", "tighter r²SCAN relaxations of the phases in our DFT code (95 atoms): 196 s on 8 vCPUs (AMD EPYC 9755).", "r²SCAN single points in our DFT code, with a search for lower electronic states (95 atoms): 644 s on 8 vCPUs (AMD EPYC 9755).", "the phases, bands and saddle relaxed again in PBEsol, in our DFT code, with steps from PET-MAD (95 atoms): 1,608 s on 8 vCPUs (AMD EPYC 9755).", "tighter PBEsol relaxations of the phases in our DFT code (95 atoms): 206 s on 8 vCPUs (AMD EPYC 9755).", "PBEsol single points in our DFT code, with a search for lower electronic states (95 atoms): 184 s on 8 vCPUs (AMD EPYC 9755).", "the phases, bands and saddle relaxed again in LDA, in our DFT code, with steps from PET-MAD (95 atoms): 1,272 s on 8 vCPUs (AMD EPYC 9755).", "tighter LDA relaxations of the phases in our DFT code (95 atoms): 151 s on 8 vCPUs (AMD EPYC 9755).", "LDA single points in our DFT code, with a search for lower electronic states (95 atoms): 136 s on 8 vCPUs (AMD EPYC 9755).", "HSE06 single points in our DFT code, with a search for lower electronic states (95 atoms): 51 s on one H100.", "r²SCAN+rVV10 single points in our DFT code, with a search for lower electronic states and Berry phases (95 atoms): 2,072 s on 8 vCPUs (AMD EPYC 9755).", "r²SCAN single points in our DFT code, with a search for lower electronic states and Berry phases (95 atoms): 1,633 s on 8 vCPUs (AMD EPYC 9755).", "PBEsol single points in our DFT code, with a search for lower electronic states and Berry phases (95 atoms): 525 s on 8 vCPUs (AMD EPYC 9755).", "LDA single points in our DFT code, with a search for lower electronic states and Berry phases (95 atoms): 439 s on 8 vCPUs (AMD EPYC 9755)."]}